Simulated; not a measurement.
{"formula": "YSc", "space_group": "Pnma", "property": "a calculation that gave no result", "of": {"calculation": "magnetocrystalline anisotropy", "settings": {"functional": "r2SCAN", "self-consistent": false}}, "method": {"name": "magnetocrystalline anisotropy, for the crystal as relaxed in r²SCAN", "program": "dft"}, "notes": ["The remaining notes are on the crystal's structure and ground state.", "r²SCAN can give a metal moments that are too large, or that the real one lacks, and can choose the wrong order."], "structure": {"cell": {"a": 6.032, "b": 5.594, "c": 6.929}, "sites": [["Y", "4c", 0.0927, 0.25, 0.1267], ["Sc", "4c", 0.075, 0.25, 0.6232]], "relaxed_in": "r²SCAN", "starting_structure": "a calculated one from the Alexandria database"}, "ground_state": {"method": "r²SCAN", "program": "dft", "energy_above_hull_meV_per_atom": 34, "magnetic_order": "ferromagnetic"}, "notes_on_the_results": {"notes": ["The anisotropy is not settled, since the spins' response to spin–orbit coupling could not be solved."]}, "run_times": {"this_calculation": ["r²SCAN single point with force-theorem magnetic anisotropy, stopped by an error (8 atoms, 216 k-points, spin-polarised): 70 s on 16 vCPUs (Intel Xeon)."]}}